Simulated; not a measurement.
{"series": "Pd on C's site in different crystals", "what_changes": "the host, in order of its band gap", "about": "These values are gathered from the members' own records, and the series may have further members that aren't given here. A pair of members is compared in the methods that have both. The methods disagree on it if two put it in opposite orders, each by more than any stated margin, and it's otherwise too close to tell if one is within that margin. Signs are counted likewise. A percentage is null where the mean size is within the margin. Agreement between methods doesn't show that they're right.", "quantities": [{"quantity": "the donor level, at which it stops being positive, in eV below the conduction-band bottom", "methods_and_checks": ["Each member is one guest atom in a supercell at one k-point, corrected for the cell's size, and usually by a larger cell in r²SCAN, which in narrow gaps has four. With VASP its structures were searched for in PBEsol and relaxed in r²SCAN, with rVV10 where that is named. The hybrids HSE06 and DD-RSH-CAM, in our DFT code, start mainly from those and from each other's, and r²SCAN's levels are set against HSE06's band edges, so the three aren't independent. Spin–orbit coupling is left out. Where an element has several sites, members may be on different ones. A value that isn't settled is left out, and the members' own records have further doubts. On 104 measured levels r²SCAN was 14% of the gap off on average, which passed our mark. It missed on 3d metals on a site and in Ge. On 105 measured levels HSE06 was 13% of the gap off on average, which passed our mark. It missed on 3d metals on a site, on interstitials and in Ge. On 98 measured levels DD-RSH-CAM was 16% of the gap off on average, which passed our mark. It missed on 3d metals on a site, on interstitials, in Ge, on single acceptors, on interstitial hydrogen and on 3d metals. The tests of the method as it's run here weren't blind: the calculation, and our rules for which values count, were refined after results on those cases had been seen, though nothing was fitted to them. In earlier blind tests against measurement, all three passed our mark on hydrogen and missed it on single donors, and r²SCAN passed it on 3d metals and missed it on single acceptors. A level in the gap is never negative, so the tally of signs says nothing here."], "members": [{"member": "SiC (F-43m)", "r²SCAN": 0.12, "HSE06": 0.22, "DD-RSH-CAM": 0.31}, {"member": "SiC (P6_3mc)", "r²SCAN": 0.91, "HSE06": 1.01, "DD-RSH-CAM": 1.07}, {"member": "C (Fd-3m)", "r²SCAN": 2.83, "HSE06": 3.03, "DD-RSH-CAM": 3.08}, {"member": "Si2CN4 (Aea2)", "note": "It was also given starting structures that our other runs suggested, which other members may have lacked.", "r²SCAN": 4.35, "HSE06": 4.61, "DD-RSH-CAM": 5.21}], "agreement": {"margin": 0.05, "all methods": {"on_each_member's_sign": {"agree": 4, "disagree": 0}, "on_each_pair's_order": {"agree": 6, "disagree": 0}}, "HSE06 against r²SCAN": {"on_each_member's_sign": {"agree": 4, "disagree": 0}, "on_each_pair's_order": {"agree": 6, "disagree": 0}, "mean_difference": 0.165, "mean_absolute_difference_as_percent_of_the_mean_size": 8.0, "mean_absolute_difference_in_changes_between_members_as_percent_of_their_mean_size": 4.0}, "DD-RSH-CAM against r²SCAN": {"on_each_member's_sign": {"agree": 4, "disagree": 0}, "on_each_pair's_order": {"agree": 6, "disagree": 0}, "mean_difference": 0.365, "mean_absolute_difference_as_percent_of_the_mean_size": 17.8, "mean_absolute_difference_in_changes_between_members_as_percent_of_their_mean_size": 14.8}}}, {"quantity": "the acceptor level, at which it turns negative, in eV above the valence-band top", "methods_and_checks": ["Each member is one guest atom in a supercell at one k-point, corrected for the cell's size, and usually by a larger cell in r²SCAN, which in narrow gaps has four. With VASP its structures were searched for in PBEsol and relaxed in r²SCAN, with rVV10 where that is named. The hybrids HSE06 and DD-RSH-CAM, in our DFT code, start mainly from those and from each other's, and r²SCAN's levels are set against HSE06's band edges, so the three aren't independent. Spin–orbit coupling is left out. Where an element has several sites, members may be on different ones. A value that isn't settled is left out, and the members' own records have further doubts. On 104 measured levels r²SCAN was 14% of the gap off on average, which passed our mark. It missed on 3d metals on a site and in Ge. On 105 measured levels HSE06 was 13% of the gap off on average, which passed our mark. It missed on 3d metals on a site, on interstitials and in Ge. On 98 measured levels DD-RSH-CAM was 16% of the gap off on average, which passed our mark. It missed on 3d metals on a site, on interstitials, in Ge, on single acceptors, on interstitial hydrogen and on 3d metals. The tests of the method as it's run here weren't blind: the calculation, and our rules for which values count, were refined after results on those cases had been seen, though nothing was fitted to them. In earlier blind tests against measurement, all three passed our mark on hydrogen and missed it on single donors, and r²SCAN passed it on 3d metals and missed it on single acceptors. A level in the gap is never negative, so the tally of signs says nothing here."], "members": [{"member": "SiC (F-43m)", "note": "None was found in each method."}, {"member": "SiC (P6_3mc)", "note": "None was found in r²SCAN.", "HSE06": 3.04, "DD-RSH-CAM": 3.16}, {"member": "C (Fd-3m)", "r²SCAN": 3.49, "HSE06": 3.38, "DD-RSH-CAM": 3.52}, {"member": "Si2CN4 (Aea2)", "note": "It was also given starting structures that our other runs suggested, which other members may have lacked.", "r²SCAN": 2.7, "HSE06": 2.85, "DD-RSH-CAM": 3.98}], "agreement": {"margin": 0.05, "all methods": {"on_each_member's_sign": {"agree": 3, "disagree": 0}, "on_each_pair's_order": {"agree": 1, "disagree": 2}}, "DD-RSH-CAM against HSE06": {"on_each_member's_sign": {"agree": 3, "disagree": 0}, "on_each_pair's_order": {"agree": 1, "disagree": 2}, "mean_difference": 0.463, "mean_absolute_difference_as_percent_of_the_mean_size": 15.0, "mean_absolute_difference_in_changes_between_members_as_percent_of_their_mean_size": 190.6}, "r²SCAN against HSE06": {"on_each_member's_sign": {"agree": 2, "disagree": 0}, "on_each_pair's_order": {"agree": 1, "disagree": 0}, "mean_difference": -0.02, "mean_absolute_difference_as_percent_of_the_mean_size": 4.2, "mean_absolute_difference_in_changes_between_members_as_percent_of_their_mean_size": 49.1}}}, {"quantity": "formation energy from the elements at 0 K, with the Fermi level in mid-gap, in eV", "methods_and_checks": ["The guest comes from its element at 0 K, and any atom that it replaces returns to its own, so no compound limits their chemical potentials. The Fermi level is in the middle of HSE06's gap, and each method has its own lowest charge there. The elements have r²SCAN's structures and magnetic orders in each method, but for weak moments and moves worth under 0.05 eV, and any change that r²SCAN found in a larger supercell is added in each. Unless it's noted otherwise, the r²SCAN and rev-vdW-DF2 values are VASP's, shifted by our DFT code's difference from it on single points in r²SCAN. The HSE06 value comes from the same code and supercells as its levels, with no dispersion forces. The rev-vdW-DF2 value comes from single points in VASP on r²SCAN's structures and spins, at each charge within 0.5 eV of the lowest in r²SCAN. HSE06's and rev-vdW-DF2's formation energies haven't been checked against measurements."], "members": [{"member": "SiC (F-43m)", "note": "HSE06's value rests on elemental Pd, and a hybrid is poorly suited to a metal with partly filled d bands.", "r²SCAN": 3.53, "HSE06": 3.51, "rev-vdW-DF2": 3.51}, {"member": "SiC (P6_3mc)", "note": "HSE06's value rests on elemental Pd, and a hybrid is poorly suited to a metal with partly filled d bands.", "r²SCAN": 4.73, "HSE06": 4.73, "rev-vdW-DF2": 4.72}, {"member": "C (Fd-3m)", "note": "HSE06's value rests on elemental Pd, and a hybrid is poorly suited to a metal with partly filled d bands.", "r²SCAN": 12.15, "HSE06": 12.04, "rev-vdW-DF2": 11.99}, {"member": "Si2CN4 (Aea2)", "note": "HSE06's value rests on elemental Pd, and a hybrid is poorly suited to a metal with partly filled d bands. It was also given starting structures that our other runs suggested, which other members may have lacked.", "r²SCAN": 6.11, "HSE06": 6.13, "rev-vdW-DF2": 5.77}], "agreement": {"margin": 0.1, "all methods": {"on_each_member's_sign": {"agree": 4, "disagree": 0}, "on_each_pair's_order": {"agree": 6, "disagree": 0}}, "HSE06 against r²SCAN": {"on_each_member's_sign": {"agree": 4, "disagree": 0}, "on_each_pair's_order": {"agree": 6, "disagree": 0}, "mean_difference": -0.0275, "mean_absolute_difference_as_percent_of_the_mean_size": 0.6, "mean_absolute_difference_in_changes_between_members_as_percent_of_their_mean_size": 1.5}, "rev-vdW-DF2 against r²SCAN": {"on_each_member's_sign": {"agree": 4, "disagree": 0}, "on_each_pair's_order": {"agree": 6, "disagree": 0}, "mean_difference": -0.133, "mean_absolute_difference_as_percent_of_the_mean_size": 2.0, "mean_absolute_difference_in_changes_between_members_as_percent_of_their_mean_size": 4.1}}}]}